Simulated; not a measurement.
{"formula": "C13H12N4O", "space_group": "P2_1", "property": "orbital make-up of the electronic states", "method": {"name": "r²SCAN+rVV10, with Löwdin's projections of the states", "program": "our DFT code", "known_error": "In our tests on 61 crystals, our DFT code and VASP agreed within 0.05 eV on a centre and 1 point on a share nine times in ten, but another choice of orbitals often changes a share by 10 to 60% of itself, and typically moves a centre by 0.1 eV, or by 0.3 for an early metal's d and 0.7 for a metal's p."}, "notes": ["Our DFT code projects the states on free atoms' orbitals, made orthogonal by Löwdin's method, and our own script averages over energy, so counts and shares are approximate.", "A shell's centre is the mean energy of the middle 80% of its filled states, over all its element's atoms, and its marks are the means around their 10% and 90% points. Its count includes its share of the bonds, so a formally empty shell has one too.", "Energies are from the valence-band top, and states are counted down to −12 eV. A shell may have gaps between its marks, so its centre is a mean and needn't be a level. Weight in a distant band can pull a mark far out, and the centre too.", "The shares of the highest filled and the lowest empty state are means over any states that are degenerate with them. Those within 0.3 eV can differ, since a flatter band nearby can outweigh that state.", "The rest of the states lies in shells that aren't named, such as most elements' outer s, or in no orbital, as between the atoms.", "The remaining notes are on the crystal's structure and ground state.", "In a crystal of molecules, the gap in r²SCAN+rVV10 was typically 35 to 45% narrower than by G₀W₀ in our tests."], "caution": "Some of these results are doubtful; see the notes after them.", "values": {"filled_shells": {"C 2p": {"electrons_per_atom": 2.7, "centre_eV": -5.02, "lower_mark_eV": -9.5, "upper_mark_eV": -1.0}, "H 1s": {"electrons_per_atom": 0.7, "centre_eV": -5.75, "lower_mark_eV": -9.5, "upper_mark_eV": -3.1}, "O 2p": {"electrons_per_atom": 4.3, "centre_eV": -6.26, "lower_mark_eV": -11.1, "upper_mark_eV": -2.8}, "N 2p": {"electrons_per_atom": 3.4, "centre_eV": -4.07, "lower_mark_eV": -9.6, "upper_mark_eV": -1.3}}, "shares_within_0.3_eV_of_the_valence_band_top_percent": {"C 2p": 73, "N 2p": 22, "H 1s": 3, "O 2p": 1, "the rest": 1}, "shares_within_0.3_eV_of_the_conduction_band_bottom_percent": {"C 2p": 66, "N 2p": 19, "O 2p": 7, "H 1s": 3, "the rest": 5}, "shares_of_the_highest_filled_state_percent": {"C 2p": 68, "N 2p": 27, "H 1s": 2, "O 2p": 2, "the rest": 1}, "shares_of_the_lowest_empty_state_percent": {"C 2p": 58, "N 2p": 28, "O 2p": 7, "H 1s": 3, "the rest": 5}}, "structure": {"cell": {"a": 4.239, "b": 8.199, "c": 16.031, "beta": 93.09}, "sites": [["C", "2a", 0.0553, 0, 0.2548], ["C", "2a", 0.0107, 0.4218, 0.0619], ["C", "2a", 0.0474, 0.5121, 0.5916], ["C", "2a", 0.1009, 0.5738, 0.6719], ["C", "2a", 0.1887, 0.584, 0.5244], ["C", "2a", 0.1794, 0.1553, 0.7106], ["C", "2a", 0.3281, 0.5785, 0.1304], ["C", "2a", 0.2785, 0.2534, 0.785], ["C", "2a", 0.2992, 0.7081, 0.6848], ["C", "2a", 0.3076, 0.4621, 0.8724], ["C", "2a", 0.3888, 0.7169, 0.5376], ["C", "2a", 0.4434, 0.7787, 0.618], ["C", "2a", 0.5127, 0.7226, 0.1473], ["H", "2a", -0.0764, 0.1612, 0.6979], ["H", "2a", 0.1496, 0.0957, 0.216], ["H", "2a", 0.1113, 0.9097, 0.4191], ["H", "2a", 0.1402, 0.5356, 0.4621], ["H", "2a", 0.151, 0.8848, 0.9895], ["H", "2a", 0.2482, 0.9193, 0.2758], ["H", "2a", 0.2442, 0.0285, 0.7211], ["H", "2a", 0.2553, 0.5813, 0.8967], ["H", "2a", 0.2906, 0.1983, 0.6545], ["H", "2a", 0.3416, 0.758, 0.7471], ["H", "2a", 0.398, 0.381, 0.3706], ["H", "2a", 0.5065, 0.7715, 0.4861], ["O", "2a", 0.15, 0.5702, 0.0573], ["N", "2a", 0.0921, 0.3456, 0.13], ["N", "2a", 0.1666, 0.4072, 0.7994], ["N", "2a", 0.2999, 0.4479, 0.1756], ["N", "2a", 0.4975, 0.8538, 0.0935]], "relaxed_in": "r²SCAN+rVV10", "starting_structure": "a measured one from the Crystallography Open Database"}, "ground_state": {"method": "r²SCAN+rVV10", "program": "our DFT code", "energy_above_hull_meV_per_atom": 241, "magnetic_order": "none"}, "notes_on_the_results": {"notes": ["What a shell has below the lowest energy that is counted, as in the 2s bands of N, O and F, is left out, so its count can be short. That limit may run through a band here, so the marks and centres of O 2p may depend on it.", "The remaining notes are on the crystal's structure and ground state.", "Its volume ends 7% smaller and its cell's a ends 8% shorter than in the measured structure from which it began. The calculation leaves out thermal and zero-point expansion."]}, "run_times": {"this_property": ["Our DFT code, r²SCAN+rVV10 single point with density of states (60 atoms, 54 k-points, 364-point k-mesh for the density of states): 2.8 min on 16 vCPUs (AMD EPYC)."]}}